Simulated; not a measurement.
{"formula": "Al2GeO5", "space_group": "Cmcm", "property": "Seebeck coefficient against doping and temperature", "of": {"carriers": "holes"}, "method": {"name": "Boltzmann equation at a constant relaxation time, on HSE06's bands with spin–orbit coupling", "program": "The DFT code and BoltzTraP2 26.3.1", "known_error": "In our only tests with gaps over 1 eV in r²SCAN, on three oxides and TiCoSb, whose gaps reach 2.2 eV, it fell short of all 14 measured coefficients, typically by a third. Our tests had bands that were fitted to HSE06's levels at fewer k-points. Our checks add no k-points between the lines that a note describes, so a value can occasionally be off by several times what they show, above all where many bands cross near an edge, as in a supercell."}, "notes": ["Each mass is that of one parabolic band with as many holes and the same conductivity or Seebeck coefficient.", "The values without an axis are for grains of all orientations side by side.", "While one sign of carrier conducts, the coefficient depends on how the relaxation time changes with energy, and not on its length. The second set of values has scattering in proportion to the density of states, which in doped crystals missed measurements by more, nearly always falling short, and sometimes had the wrong sign.", "Doping only moves the Fermi level in the static crystal's bands, which is crude at 10²¹ per cm³. Phonon drag and polarons are left out, and whether the crystal can be so doped or so heated isn't calculated.", "The remaining notes are on the crystal's structure and ground state.", "The gap in r²SCAN is typically 20 to 30% too narrow, by our tests."], "caution": "Some of these results are doubtful; see the notes after them.", "structure": {"cell": {"a": 3.58, "b": 9.339, "c": 9.429}, "sites": [["Al", "8f", 0, 0.1371, 0.0617], ["Ge", "4c", 0, 0.8165, 0.25], ["O", "4c", 0, 0.2464, 0.25], ["O", "8f", 0, 0.0497, 0.6145], ["O", "8f", 0, 0.3121, 0.5782]], "relaxed_in": "r²SCAN", "starting_structure": "a calculated one from the Alexandria database"}, "values": {"net_doping_per_cm3": [1e+18, 1e+19, 1e+20, 1e+21], "seebeck_coefficient_microvolt_per_K": {"300 K": [722, 525, 336, 182], "600 K": [841, 643, 446, 253], "900 K": [884, 686, 488, 291]}, "seebeck_coefficient_with_scattering_by_density_of_states_microvolt_per_K": {"300 K": [589, 391, 199, 54], "600 K": [732, 533, 337, 160], "900 K": [809, 611, 413, 225]}, "seebeck_coefficient_by_axis_microvolt_per_K": {"a": {"300 K": [790, 592, 396, 206], "600 K": [855, 657, 458, 260], "900 K": [891, 692, 494, 296]}, "b": {"300 K": [677, 480, 290, 147], "600 K": [816, 618, 421, 234], "900 K": [868, 670, 472, 277]}, "c": {"300 K": [754, 557, 367, 203], "600 K": [858, 660, 462, 267], "900 K": [894, 695, 497, 299]}}, "conductivity_over_relaxation_time_1e18_per_ohm_m_s": {"300 K": [0.012, 0.12, 1.1, 10], "600 K": [0.0084, 0.084, 0.84, 8.0], "900 K": [0.0068, 0.068, 0.68, 6.6]}, "conductivity_over_relaxation_time_by_axis_1e18_per_ohm_m_s": {"a": {"300 K": [0.0071, 0.072, 0.74, 8.4], "600 K": [0.0069, 0.069, 0.69, 6.8], "900 K": [0.0058, 0.058, 0.58, 5.7]}, "b": {"300 K": [0.018, 0.18, 1.7, 12], "600 K": [0.0095, 0.095, 0.94, 8.5], "900 K": [0.007, 0.07, 0.7, 6.6]}, "c": {"300 K": [0.01, 0.1, 1.0, 10], "600 K": [0.0088, 0.088, 0.88, 8.6], "900 K": [0.0076, 0.076, 0.76, 7.4]}}, "fermi_level_below_the_valence_band_top_eV": {"300 K": [-0.14, -0.08, -0.01, 0.06], "600 K": [-0.36, -0.24, -0.12, 0.0], "900 K": [-0.61, -0.43, -0.25, -0.07]}, "conductivity_mass_in_electron_masses": {"300 K": [2.4, 2.4, 2.5, 2.8], "600 K": [3.4, 3.4, 3.4, 3.5], "900 K": [4.1, 4.1, 4.2, 4.3]}, "seebeck_mass_in_electron_masses": {"300 K": [5.9, 5.9, 6.3, 8.2], "600 K": [7.4, 7.4, 7.4, 7.5], "900 K": [6.9, 6.9, 6.9, 6.8]}, "highest_power_factor_over_relaxation_time_1e10_W_per_m_K2_s": {"300 K": 34, "600 K": 51, "900 K": 56}, "doping_at_that_power_factor_per_cm3": {"300 K": 1e+21, "600 K": 1e+21, "900 K": 1e+21}, "seebeck_coefficient_at_that_power_factor_microvolt_per_K": {"300 K": 182, "600 K": 253, "900 K": 291}, "gap_of_these_bands_eV": 6.02}, "ground_state": {"method": "r²SCAN", "program": "dft", "energy_above_hull_meV_per_atom": 58, "magnetic_order": "none"}, "notes_on_the_results": {"notes": ["HSE06's levels were calculated at every k-point. A rough fit to them, from r²SCAN's bands, served only to choose the first of those k-points.", "The bands have a gap of 6.02 eV, against a gap of 4.88 eV in r²SCAN with spin–orbit coupling.", "Within 0.3 eV of their top, the valence bands have maxima at Γ (one valley), at a point near k = (0.4, 0.01, 0.35) (2 valleys, 0.06 eV lower), at a point near k = (0.36, 0.69, 0) (4 valleys, 0.07 eV lower), at a point near k = (0.44, 0.01, 0.5) (2 valleys, 0.08 eV lower) and further off at other points. Here k is in the reciprocal axes of the conventional cell. Valleys with a barrier of under 15 meV between them count as one. Where two bands cross, the interpolation can make the crossing look like a valley.", "The sums count the calculated bands' states within 1.2 eV of the band edges, with BoltzTraP2's limit on the Fermi function's argument (fd._FD_XMAX) set to 60. For the second set, our script finds the mean squared velocity at each energy in bins of 0.005 meV, on up to eight randomly shifted k-meshes.", "BoltzTraP2 interpolated the bands from 741 k-points that symmetry leaves distinct, and misses further points near the edges by about 1 meV. The crystal's lattice planes lie up to 9.4 Å apart, so each k-point near a band edge was put on a line of 12 across the zone, at right angles to those planes. As a check, the sums were repeated with lines of half as many, and with a Fourier series that is smoother from one line to the next, each time with other random shifts. That changes the given tables of Seebeck coefficients and conductivities by 2% or less, with a coefficient's size taken as at least 86 μV/K and at most 500.", "The highest power factor is sought among the dopings of 10¹⁷ to 10²¹ per cm³ that give the coefficient the carriers' own sign, and leave the Fermi level within 0.5 eV of the gap. At 300, 600 and 900 K it is still rising at one of those limits.", "The remaining notes are on the crystal's structure and ground state.", "The crystal lies 58 meV per atom above another structure of this formula, one built by analogy with a form of Al₂SiO₅, in space group P-1."]}, "run_times": {"this_property": ["r²SCAN+SOC single point with band energies, 5 runs (16 atoms, 80 k-points): from 10 s (bands at 11 k-points) to 30 s (bands at 127 k-points) on 16 vCPUs (AMD EPYC), summing to 82 s.", "Gaussian-process model of a hybrid's correction to the bands, 4 runs: 2 to 3 s each on 4 vCPUs (Intel Xeon), summing to 9 s.", "HSE06+SOC single point with band energies, 3 runs (16 atoms, 24 k-points, light settings): from 48 s (bands at 17 k-points) to 70 s (bands at 21 k-points) on 16 vCPUs (AMD EPYC), summing to 3.0 min.", "HSE06+SOC single point with band energies, 6 runs (16 atoms, 24 k-points, light settings): from 85 s (bands at 17 k-points) to 14 min (bands at 173 k-points) on 16 vCPUs (Intel Xeon), summing to 59 min.", "BoltzTraP2, band interpolation and Boltzmann transport, 3 runs (16 atoms, 13 bands): from 46 s (427 irreducible k-points) to 61 s (741 irreducible k-points) on 4 vCPUs, summing to 2.7 min.", "BoltzTraP2, band interpolation and search for valleys (16 atoms, 13 bands, 216 irreducible k-points): 4 s on 4 vCPUs (AMD EPYC).", "Together these used 17 vCPU-hours."]}}